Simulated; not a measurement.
{"formula": "PaBr2Cl2", "space_group": "Cmmm", "property": "band gap", "method": {"name": "HSE06, without phonons or spin–orbit coupling", "program": "dft", "known_error": "We have no test on such magnets, and in our tests on four magnetic dioxides of actinides HSE06 missed the measured gap by 0.3 eV on average."}, "notes": ["Whether the gap is direct is judged in the zone of the magnetic cell, which is twice as large as the crystal's primitive cell and folds its bands.", "Spin–orbit coupling, which is left out, splits a partly filled f shell, and may change this gap markedly.", "The remaining notes are on the crystal's structure and ground state.", "Few compounds of Pa have been made, so a missing competing phase is likelier than usual.", "A partly filled 5f shell has several states in r²SCAN, and a calculation can end in one that is up to 0.1 eV per atom above the lowest, with another gap and another ranking of the magnetic orders.", "r²SCAN puts the filled 5f levels of protactinium too high and the empty ones too low, so the real gap may be much wider than r²SCAN's, as it was by 1.5 to 2 eV in our tests of three dioxides.", "r²SCAN+rVV10 can choose the wrong magnetic order, or give one to a crystal that really has none."], "caution": "The crystal's structure or ground state is in some doubt; see the notes after the results.", "values": {"band_gap_eV": 2.77, "gap_type": "direct", "least_direct_gap_eV": 2.77, "band_gap_with_spin_orbit_eV": null, "sizes_of_the_largest_moments_within_atomic_spheres_μB": {"Pa": 0.9}}, "structure": {"cell": {"a": 8.451, "b": 8.993, "c": 4.289}, "sites": [["Pa", "2a", 0, 0, 0], ["Br", "4h", 0.2279, 0, 0.5], ["Cl", "4i", 0, 0.2826, 0]], "relaxed_in": "r²SCAN+rVV10", "starting_structure": "a calculated one from the Alexandria database"}, "ground_state": {"method": "r²SCAN+rVV10", "program": "dft", "energy_above_hull_meV_per_atom": 99, "band_gap_eV": 0.83, "band_gap_with_spin_orbit_eV": 0.75, "magnetic_order": "antiferromagnetic"}, "notes_on_the_results": {"notes": ["HSE06 with spin–orbit coupling isn't set up here for magnets. The change that the coupling makes in r²SCAN+rVV10 would leave a gap of 2.68 eV, but what it does to this partly filled shell there needn't hold in HSE06.", "The remaining notes are on the crystal's structure and ground state.", "The ground state's moments on protactinium are the spins alone, without the orbital moments that spin–orbit coupling brings. The real moments on protactinium, and their order, may be quite different, or they may vanish."]}, "run_times": {"this_property": ["HSE06 single point with band energies, 2 runs (10 atoms, 32 k-points, bands at 2 k-points, spin-polarised): 2.1 to 2.4 min each on 16 vCPUs (Intel Xeon).", "PBEsol+U single point, 2 runs (10 atoms, 8 k-points, spin-polarised): 13 to 14 s each on 4 vCPUs (Intel Xeon).", "PBEsol+U search for the lowest filling of the orbitals (10 atoms, 8 k-points, spin-polarised, light settings): 98 s on 4 vCPUs (Intel Xeon).", "Together these used 81 vCPU-minutes."]}}